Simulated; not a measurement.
{"formula": "Sr8CrRh3O16", "space_group": "I-42m", "property": "electronic permittivity and Born charges", "method": {"name": "HSE06 perturbation theory, with the ions held, on the structure from r²SCAN", "program": "dft", "known_error": "In our tests of HSE06 on 15 magnetic insulators, beside four in which it gave no value or didn't finish, the electronic permittivity was typically 6% from the measured one, and no crystal's mean error was much over 10%, except in two compounds of Eu, whose values were 20 and 51% too high, but no tested crystal had a moment on a 4d or 5d metal."}, "notes": ["HSE06, or a U, can also open a gap in a crystal that is really a metal, and an insulator's response then doesn't apply to it.", "The remaining notes are on the crystal's structure and ground state.", "Without a U, r²SCAN can turn an insulating oxide or halide with moments into a metal.", "r²SCAN can give a metal moments that are too large, or that the real one lacks, and can choose the wrong order."], "caution": "Some of these results are doubtful; see the notes after them.", "values": {"electronic_permittivity": null, "refractive_index": null, "principal_refractive_indices": null, "birefringence": null, "reflectance_below_the_gap": null, "electronic_polarisability_Å3_per_formula_unit": null, "electronic_permittivity_tensor": null, "born_charges_e": null}, "structure": {"cell": {"a": 5.422, "c": 25.613}, "sites": [["Sr", "4e", 0, 0, 0.1743], ["Sr", "4e", 0, 0, 0.3247], ["Sr", "8h", 0, 0.5, 0.0721], ["Cr", "2a", 0, 0, 0], ["Rh", "2b", 0, 0, 0.5], ["Rh", "4d", 0, 0.5, 0.25], ["O", "4e", 0, 0, 0.0776], ["O", "4e", 0, 0, 0.42], ["O", "8h", 0, 0.5, 0.1693], ["O", "8i", 0.2003, 0.2003, 0.2497], ["O", "8i", 0.2455, 0.2455, 0]], "relaxed_in": "r²SCAN", "starting_structure": "a guess, made by putting other elements into another crystal's structure, and relaxing or resizing it with learned potentials"}, "ground_state": {"method": "r²SCAN", "program": "dft", "energy_above_hull_meV_per_atom": 5, "magnetic_order": "ferrimagnetic", "kind_of_order_is_decided_in_this_method": false}, "notes_on_the_results": {"notes": ["No permittivity is given. In HSE06 this magnet came out with no gap, or almost none. Its states weren't searched in that functional, so that needn't be the lowest.", "The crystal has no gap in r²SCAN, and a separate run found one of 0.94 eV in HSE06. That gap is from a start with the d or f orbitals filled another way, which ends 12 meV per atom below the usual start, with no atom moved. A run from such a start needn't keep the magnetic order.", "The remaining notes are on the crystal's structure and ground state.", "The magnetic order is undecided, since the lowest states are too close to rank with confidence.", "The ground state leaves out spin–orbit coupling, which is strong on Rh, and can change or remove the moments, and with them the order and any gap."]}, "run_times": {"this_property": ["HSE06 single point (28 atoms, 25 k-points, spin-polarised): 2.5 min on 16 vCPUs (Intel Xeon)."]}}